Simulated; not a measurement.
{"formula": "HfZr3Cu2", "space_group": "P4mm", "property": "orbital make-up of the electronic states", "method": {"name": "r²SCAN, with Löwdin's projections of the states", "program": "our DFT code", "known_error": "In our tests on 61 crystals, our DFT code and VASP agreed within 0.05 eV on a centre and 1 point on a share nine times in ten, but another choice of orbitals often changes a share by 10 to 60% of itself, and typically moves a centre by 0.1 eV, or by 0.3 for an early metal's d and 0.7 for a metal's p."}, "notes": ["Our DFT code projects the states on free atoms' orbitals, made orthogonal by Löwdin's method, and our own script averages over energy, so counts and shares are approximate.", "A shell's centre is the mean energy of the middle 80% of its filled states, over all its element's atoms, and its marks are the means around their 10% and 90% points. Its count includes its share of the bonds, so a formally empty shell has one too.", "Energies are from the Fermi level, and states are counted down to −12 eV, or −17 for Hf 5d and Zr 4d. A shell may have gaps between its marks, so its centre is a mean and needn't be a level. Weight in a distant band can pull a mark far out, and the centre too.", "Densities of states are of both spins, and are converged to about 5%, except beside narrow peaks and in dips. Those at the Fermi level are averaged over about 0.1 eV, so beside a steep edge they take in its tail.", "The rest of the states lies in shells that aren't named, such as most elements' outer s, or in no orbital, as between the atoms. Most metals' empty p shells aren't projected on, so their neighbours' counts and shares take in part of that weight.", "These states are calculated without spin–orbit coupling, which would split Hf 5d."], "values": {"filled_shells": {"Hf 5d": {"electrons_per_atom": 3.1, "centre_eV": -1.89, "lower_mark_eV": -4.2, "upper_mark_eV": -0.6}, "Zr 4d": {"electrons_per_atom": 3.2, "centre_eV": -1.7, "lower_mark_eV": -4.0, "upper_mark_eV": -0.5}, "Cu 3d": {"electrons_per_atom": 9.7, "centre_eV": -3.51, "lower_mark_eV": -4.0, "upper_mark_eV": -2.6}}, "states_at_the_fermi_level_per_eV_per_atom": 0.48, "mean_states_per_eV_per_atom_in_ranges_from_the_fermi_level": {"−1.5 to 0 eV": 0.98, "−0.3 to 0 eV": 0.4, "0 to 0.3 eV": 0.7, "0 to 1.5 eV": 0.88}, "shares_at_the_fermi_level_percent": {"Zr 4d": 52, "Hf 5d": 14, "Cu 3d": 5, "the rest": 29}, "states_at_the_fermi_level_per_eV_per_atom_of_its_element": {"Hf 5d": 0.41, "Zr 4d": 0.5, "Cu 3d": 0.071}}, "structure": {"cell": {"a": 3.203, "c": 11.184}, "sites": [["Hf", "1a", 0, 0, 0], ["Zr", "1a", 0, 0, 0.3062], ["Zr", "1b", 0.5, 0.5, 0.4999], ["Zr", "1b", 0.5, 0.5, 0.8109], ["Cu", "1a", 0, 0, 0.6537], ["Cu", "1b", 0.5, 0.5, 0.1458]], "relaxed_in": "r²SCAN", "starting_structure": "a calculated one, made by putting other elements into a structure from the Materials Project or the Crystallography Open Database and relaxing it with the learned potential PET-OMat"}, "ground_state": {"method": "r²SCAN", "program": "our DFT code", "energy_above_hull_meV_per_atom": 0, "magnetic_order": "none"}, "notes_on_the_results": {"notes": ["Within 1.5 eV of the Fermi level the density of states, per eV and atom and averaged over about 0.1 eV, is highest (1.61) at −0.80 eV. It stays above half of that from −1.58 to −0.53 eV, which reaches beyond those 1.5 eV. Within 1.5 eV of the Fermi level it is lowest (0.40) at −0.15 eV."]}, "run_times": {"this_property": ["Our DFT code, r²SCAN single point with density of states (6 atoms, 484 k-points, 2,400-point k-mesh for the density of states): 76 s on 4 vCPUs (AMD EPYC)."]}}